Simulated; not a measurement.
{"formula": "Ca2MnSbO6", "space_group": "P-1", "property": "refractive index and optical absorption", "method": {"name": "r²SCAN+U by independent particles, moved to HSE06's gap, without excitons, local fields, phonons or spin–orbit coupling", "program": "dft", "known_error": "We have no test on magnets, and in our tests on 54 other crystals with direct gaps over 1.2 eV, it missed the refractive index measured below the gap by 3% on average."}, "notes": ["In a magnet one shift for all transitions is crude, and those within an ion's own shell, which colour many such crystals, are missing. If p, d or f levels of Sb form a band edge, spin–orbit coupling mixes them, which can brighten a weak or forbidden transition, though not one that parity forbids, and can shrink the spread between polarisations.", "The onsets share the error of HSE06's gap. In our tests on 44 magnetic insulators of 3d metals, HSE06 missed the measured gap, mostly an edge of absorption, by 0.7 eV on average, and was usually too wide.", "The remaining notes are on the crystal's structure and ground state.", "In our tests on oxides, the gap in r²SCAN with a U missed measured ones by 0.5 eV on average, and was about as often too wide as too narrow.", "r²SCAN+U can choose the wrong magnetic order, or give one to a crystal that really has none.", "With a U, an order of the d orbitals can distort a crystal far more than it really does."], "caution": "The crystal's structure or ground state is in some doubt; see the notes after the results.", "structure": {"cell": {"a": 5.502, "b": 5.645, "c": 7.571, "alpha": 89.55, "beta": 89.61, "gamma": 85.87}, "sites": [["Ca", "2i", 0.0019, 0.5518, 0.2499], ["Ca", "2i", 0.484, 0.0515, 0.2489], ["Mn", "1a", 0, 0, 0], ["Mn", "1h", 0.5, 0.5, 0.5], ["Sb", "1b", 0, 0, 0.5], ["Sb", "1e", 0.5, 0.5, 0], ["O", "2i", 0.0932, 0.0289, 0.7539], ["O", "2i", 0.1835, 0.2775, 0.451], ["O", "2i", 0.2188, 0.3148, 0.0437], ["O", "2i", 0.2967, 0.8024, 0.0467], ["O", "2i", 0.3032, 0.7926, 0.4496], ["O", "2i", 0.4086, 0.5342, 0.7453]], "relaxed_in": "r²SCAN+U (U = 1.7 eV on Mn)", "starting_structure": "a calculated one from the Alexandria database"}, "values": {"refractive_index_at_long_wavelengths": 2.03, "electronic_permittivity": 4.11, "refractive_index_at_589_nm": 2.11, "refractive_index_at_589_nm_by_polarisation": {"at 43° from a": 2.05, "at 47° from a": 2.13, "at 45° from c": 2.14}, "birefringence_at_long_wavelengths": 0.086, "birefringence_at_589_nm": 0.088, "abbe_number": null, "onset_of_direct_absorption_at_1_per_μm_eV": 2.8, "onset_above_band_gap_eV": 0.42, "onset_of_direct_absorption_at_10_per_μm_eV": 3.07, "direct_absorption_at_589_nm_per_μm": 0, "efficiency_of_an_ideal_solar_cell_0.5_μm_thick_by_direct_absorption_percent": 5.7}, "ground_state": {"method": "r²SCAN+U", "program": "dft", "energy_above_hull_meV_per_atom": 1, "magnetic_order": "ferromagnetic", "kind_of_order_is_decided_in_this_method": false}, "notes_on_the_results": {"notes": ["Every transition is moved up by 1.23 eV, which makes the least direct gap 2.48 eV, as in HSE06. The band gap in HSE06 is 2.38 eV, and without phonons nothing is absorbed between the two.", "The transition across r²SCAN+U's least direct gap, at Γ, is forbidden or nearly so: its Kane energy 2|p|²/m is under 0.01 eV. No transition at that point up to 3.0 eV higher has a mean Kane energy of 1 eV.", "Direct absorption that is under 1 per μm, but can still matter in a thick piece, begins at the least direct gap of 2.48 eV.", "Some polarisation reaches 1 per μm at 2.78 eV, and at 2.89 eV all of them do, a spread of 0.11 eV. The first polarisation lies at 38° from b and the last at 16° from c, 89° apart.", "Up to 9 eV, the mean ε₂, smoothed, has peaks of 1.2 at 3.0 eV, 2.8 at 4.5 eV and 4.1 at 6.6 eV.", "The mean index rises by 0.0958 from 656 to 486 nm, for an Abbe number of 11.6, which doesn't count, since the crystal absorbs at or near those wavelengths.", "Sunlight (AM1.5G) offers 7.7 mA/cm² above the band gap of 2.38 eV, of which a film 500 nm thick on a mirror, with no reflection at its front, absorbs 3.0 by direct transitions. With only the radiative loss of a perfect absorber with that gap, a film's efficiency would be 5.7%.", "The remaining notes are on the crystal's structure and ground state.", "The crystal's relaxation began in space group P2_1/c with 20 atoms in the primitive cell, and didn't keep that symmetry.", "The magnetic order is undecided, since an order that lay near or below parallel spins in rougher runs has no final run on this structure.", "The gap depends on the magnetic order: on the k-points of the final runs in r²SCAN+U, an order with opposed spins at +1.0 meV per Mn has a gap about 0.5 eV wider than the given order's."]}, "run_times": {"this_property": ["HSE06 single point with band energies (20 atoms, 32 k-points, bands at 1 k-point, spin-polarised): 49 s on 16 vCPUs (AMD EPYC).", "r²SCAN+U single point with independent-particle optics, 2 runs (20 atoms, 168 k-points, spin-polarised): 61 s (1 k-point for the optics, 56 empty bands) and 31 min (84 empty bands) on 16 vCPUs (AMD EPYC).", "Together these used 8.7 vCPU-hours."]}}